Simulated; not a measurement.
{"series": "Molecular crystals with B bonded to N, and no metal", "what_changes": "the molecule", "about": "These values are gathered from the members' own records, and the series may have further members that aren't given here. A pair of members is compared in the methods that have both. The methods disagree on it if two put it in opposite orders, each by more than any stated margin, and it's otherwise too close to tell if one is within that margin. Signs are counted likewise. A percentage is null where the mean size is within the margin. Agreement between methods doesn't show that they're right.", "quantities": [{"quantity": "the static energy of sublimation, in kJ/mol", "methods_and_checks": ["Plane-wave PAW DFT in VASP 6.6.1, at 520 eV, without spin–orbit coupling. rev-vdW-DF2 relaxed the crystal, with its cell and in its starting symmetry unless a mode at Γ proved clearly unstable, and the free molecule. r²SCAN-D4, r²SCAN+rVV10 and, in all but the dearest crystals, PBE0-D4 are single points on those structures. The compound is taken to stay this crystal and to evaporate whole: melting, other crystal forms, the loss of a ligand and decomposition weren't calculated, so a value doesn't show that it can be sublimed. In a check against measurements, rev-vdW-DF2 met our marks for enthalpies and temperatures, but missed our mark for changes between like compounds. They're mostly halides, carbonyls, cyclopentadienyls and β-diketonates, with no amide or alkoxide. Some vibrations, single points and gases' shapes were redone after its first scores. On 69 measured crystals the enthalpy's mean error was 13% in rev-vdW-DF2, 13% in r²SCAN-D4, 19% in r²SCAN+rVV10 and 11% in PBE0-D4, with biases of +8%, +3%, +17% and +3%. Part of that is the measurements', as two of one compound differ by 13% on average, in the 39 that have several. In rev-vdW-DF2 the change between 92 like pairs was off by 14 kJ/mol (81% of its mean size), with the right sign in 40 of the 53 changes of 10 kJ/mol or more. On 29, the kelvins at which a measured pressure is reached were off by 8%, 12%, 8% and 12%, in that order of methods, and the pressures by a mean 1.0, 1.6, 1.0 and 1.7 powers of ten. For the 16 metal-organics, hypothetical packings included, log10 of the calculated pressure over the measured one averaged +1.2, +1.9, +0.1 and +2.4, and 9 M(acac)3's entropies of sublimation were 12 to 20% too high, which r²SCAN+rVV10's high enthalpies offset. Hypothetical packings were off by 24% in 25 enthalpies and 15% in 6 temperatures, in rev-vdW-DF2. The worst temperature, ZrBr4's, was off by -44%."], "members": [{"member": "C9H27B3N6 (CN(C)B1N(C)B(N(C)C)N(C)B(N(C)C)N1C) in P-1, COD 2209839", "rev-vdW-DF2": 119.6, "r²SCAN-D4": 108.1, "r²SCAN+rVV10": 124.8, "PBE0-D4": 96.5}, {"member": "C18H45B3N6 (CC(C)N(B1NB(N(C(C)C)C(C)C)NB(N(C(C)C)C(C)C)N1)C(C)C) in Cc, COD 8100860", "rev-vdW-DF2": 140.9, "r²SCAN-D4": 119.9, "r²SCAN+rVV10": 140.7, "PBE0-D4": 113.5}], "agreement": {"margin": 2.0, "all methods": {"on_each_member's_sign": {"agree": 2, "disagree": 0}, "on_each_pair's_order": {"agree": 1, "disagree": 0}}, "r²SCAN-D4 against rev-vdW-DF2": {"on_each_member's_sign": {"agree": 2, "disagree": 0}, "on_each_pair's_order": {"agree": 1, "disagree": 0}, "mean_difference": -16.2, "mean_absolute_difference_as_percent_of_the_mean_size": 12.5, "mean_absolute_difference_in_changes_between_members_as_percent_of_their_mean_size": 44.6}, "r²SCAN+rVV10 against rev-vdW-DF2": {"on_each_member's_sign": {"agree": 2, "disagree": 0}, "on_each_pair's_order": {"agree": 1, "disagree": 0}, "mean_difference": 2.5, "mean_absolute_difference_as_percent_of_the_mean_size": 2.1, "mean_absolute_difference_in_changes_between_members_as_percent_of_their_mean_size": 25.4}, "PBE0-D4 against rev-vdW-DF2": {"on_each_member's_sign": {"agree": 2, "disagree": 0}, "on_each_pair's_order": {"agree": 1, "disagree": 0}, "mean_difference": -25.2, "mean_absolute_difference_as_percent_of_the_mean_size": 19.4, "mean_absolute_difference_in_changes_between_members_as_percent_of_their_mean_size": 20.2}}}, {"quantity": "the temperature at which the crystal's vapour pressure is 133 Pa, in K", "methods_and_checks": ["Plane-wave PAW DFT in VASP 6.6.1, at 520 eV, without spin–orbit coupling. rev-vdW-DF2 relaxed the crystal, with its cell and in its starting symmetry unless a mode at Γ proved clearly unstable, and the free molecule. r²SCAN-D4, r²SCAN+rVV10 and, in all but the dearest crystals, PBE0-D4 are single points on those structures. The compound is taken to stay this crystal and to evaporate whole: melting, other crystal forms, the loss of a ligand and decomposition weren't calculated, so a value doesn't show that it can be sublimed. Every method shares rev-vdW-DF2's harmonic vibrations. The crystal has no thermal expansion or disorder, which overstates the entropy of sublimation and the pressure. The gas is ideal, with one conformer and any mirror image. Above its melting point the real pressure is the liquid's, which is lower. In a check against measurements, rev-vdW-DF2 met our marks for enthalpies and temperatures, but missed our mark for changes between like compounds. They're mostly halides, carbonyls, cyclopentadienyls and β-diketonates, with no amide or alkoxide. Some vibrations, single points and gases' shapes were redone after its first scores. On 69 measured crystals the enthalpy's mean error was 13% in rev-vdW-DF2, 13% in r²SCAN-D4, 19% in r²SCAN+rVV10 and 11% in PBE0-D4, with biases of +8%, +3%, +17% and +3%. Part of that is the measurements', as two of one compound differ by 13% on average, in the 39 that have several. In rev-vdW-DF2 the change between 92 like pairs was off by 14 kJ/mol (81% of its mean size), with the right sign in 40 of the 53 changes of 10 kJ/mol or more. On 29, the kelvins at which a measured pressure is reached were off by 8%, 12%, 8% and 12%, in that order of methods, and the pressures by a mean 1.0, 1.6, 1.0 and 1.7 powers of ten. For the 16 metal-organics, hypothetical packings included, log10 of the calculated pressure over the measured one averaged +1.2, +1.9, +0.1 and +2.4, and 9 M(acac)3's entropies of sublimation were 12 to 20% too high, which r²SCAN+rVV10's high enthalpies offset. Hypothetical packings were off by 24% in 25 enthalpies and 15% in 6 temperatures, in rev-vdW-DF2. The worst temperature, ZrBr4's, was off by -44%."], "members": [{"member": "C9H27B3N6 (CN(C)B1N(C)B(N(C)C)N(C)B(N(C)C)N1C) in P-1, COD 2209839", "rev-vdW-DF2": 397.0, "r²SCAN-D4": 357.0, "r²SCAN+rVV10": 416.0, "PBE0-D4": 317.0}, {"member": "C18H45B3N6 (CC(C)N(B1NB(N(C(C)C)C(C)C)NB(N(C(C)C)C(C)C)N1)C(C)C) in Cc, COD 8100860", "rev-vdW-DF2": 452.0, "r²SCAN-D4": 383.0, "r²SCAN+rVV10": 452.0, "PBE0-D4": 362.0}], "agreement": {"margin": 5.0, "all methods": {"on_each_member's_sign": {"agree": 2, "disagree": 0}, "on_each_pair's_order": {"agree": 1, "disagree": 0}}, "r²SCAN-D4 against rev-vdW-DF2": {"on_each_member's_sign": {"agree": 2, "disagree": 0}, "on_each_pair's_order": {"agree": 1, "disagree": 0}, "mean_difference": -54.5, "mean_absolute_difference_as_percent_of_the_mean_size": 12.8, "mean_absolute_difference_in_changes_between_members_as_percent_of_their_mean_size": 52.7}, "r²SCAN+rVV10 against rev-vdW-DF2": {"on_each_member's_sign": {"agree": 2, "disagree": 0}, "on_each_pair's_order": {"agree": 1, "disagree": 0}, "mean_difference": 9.5, "mean_absolute_difference_as_percent_of_the_mean_size": 2.2, "mean_absolute_difference_in_changes_between_members_as_percent_of_their_mean_size": 34.5}, "PBE0-D4 against rev-vdW-DF2": {"on_each_member's_sign": {"agree": 2, "disagree": 0}, "on_each_pair's_order": {"agree": 1, "disagree": 0}, "mean_difference": -85.0, "mean_absolute_difference_as_percent_of_the_mean_size": 20.0, "mean_absolute_difference_in_changes_between_members_as_percent_of_their_mean_size": 18.2}}}]}